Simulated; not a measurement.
{"formula": "Cu3SbS4", "space_group": "Pmn2_1", "property": "core-level shift in X-ray photoemission", "of": {"line": "Sb 3d", "reference": "antimony, in space group 166"}, "method": {"name": "r²SCAN without spin–orbit coupling, with a core electron lifted to the Fermi level on one atom in a supercell of 32 atoms, and the valence electrons relaxed (ΔSCF). Our own script subtracts the reference crystal's result", "program": "VASP 6.6.1", "known_error": "In our tests on 43 lines of metals it missed the measured shifts by 0.3 eV on average, and Pd's and Pt's in intermetallics were about 0.6 too high."}, "notes": ["A positive shift is a higher binding energy than the reference's. The initial-state part is from the level's depth in the ground state, and the screening part is positive where the hole is screened less well than in the reference. Satellites, vibrations and surfaces are left out.", "The level's depth is from the crystal's own cell, and the screening part from two runs of the supercell with the same settings, with the hole and without. There the hole's atom is a species of its own, and the others may have softer PAW files.", "The reference was calculated at its measured structure.", "The remaining notes are on the crystal's structure and ground state.", "A real form can lie above another if it is made at high pressure or temperature. DFT can also misrank two forms, as r²SCAN puts rutile above anatase, and hcp Co above bcc.", "r²SCAN puts Cu's and Ag's filled d levels too high, so such a compound's gap is typically 0.6 to 1.1 eV too narrow, and can close."], "caution": "The crystal's structure or ground state is in some doubt; see the notes after the results.", "values": {"binding_energy_from_the_fermi_level_eV": 529.44, "binding_energy_shift_eV": 1.24, "initial_state_part_eV": 1.15, "screening_part_eV": 0.09, "counted_from": "the Fermi level", "reference_counted_from": "the Fermi level"}, "structure": {"cell": {"a": 7.551, "b": 6.544, "c": 6.266}, "sites": [["Cu", "2a", 0, 0.1664, 0], ["Cu", "4b", 0.2514, 0.3316, 0.499], ["Sb", "2a", 0, 0.8333, 0.5026], ["S", "2a", 0, 0.1802, 0.6356], ["S", "2a", 0, 0.8324, 0.1145], ["S", "4b", 0.2388, 0.3428, 0.1352]], "relaxed_in": "r²SCAN", "starting_structure": "a calculated one from the Materials Project"}, "ground_state": {"method": "r²SCAN", "program": "our DFT code", "energy_above_hull_meV_per_atom": 21, "magnetic_order": "none"}, "notes_on_the_results": {"notes": ["The remaining notes are on the crystal's structure and ground state.", "Another structure of this formula, a measured one (COD 9011133) in space group I-42m, lies 7 meV per atom below the crystal."]}, "run_times": {"this_property": ["VASP, r²SCAN ground state with its core levels, 2 runs: 48 s (2 atoms, 3,584 k-points) and 8.8 min (16 atoms, 300 k-points) on 16 vCPUs.", "VASP, r²SCAN ΔSCF core-level binding energy from a ground state and a core-hole run, 2 runs (32 atoms): 2.2 min (3×3×3 k-mesh) and 9.3 min (36 k-points) on 16 vCPUs.", "Together these used 5.6 vCPU-hours.", "Its runs, timed or not, include those on its reference."]}}